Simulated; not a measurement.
{"formula": "HfZr2Fe9", "space_group": "R-3m", "property": "electric field gradients and quadrupole couplings", "method": {"name": "r²SCAN", "program": "dft", "known_error": "In our tests on 74 crystals, none a known magnet or with a U, 83 quadrupole couplings lay typically 10% from the measured ones, but small ones can be far off, and in four salts with nearly degenerate d orbitals Fe's Mössbauer splittings were mostly 1.6 to 3 times too large."}, "notes": ["The gradients are for atoms at rest. Vzz is the tensor's principal value of largest size. A coupling is the size of eQVzz/h, for the isotope's tabulated quadrupole moment Q (Stone, IAEA, INDC(NDS)-0833, 2021). A site's number counts its element's sites in the structure's order.", "Spin–orbit coupling is left out, which can move the gradients at and beside Hf. In our tests it moved some heavy elements' by next to nothing, and Bi's in Bi₂Se₃ by over half.", "At Zr, Fe1, Fe2 and Fe3, a coarser mesh of k-points may change the gradient by up to a quarter, or by 0.04 × 10²¹ V/m² where it is small.", "The gradients are those of the magnetic state, whose order, uneven filling of the orbitals or slight distortion can give a site a gradient or an asymmetry that the structure's symmetry forbids. Where it makes a site's atoms differ, the largest is given. An NQR line leaves out the hyperfine field of that order, which would split it.", "The remaining notes are on the crystal's structure and ground state.", "r²SCAN puts the magnetic metals Cr, Fe and Co too low in energy beside many of their compounds, so one that has been made can seem unstable, most of all where that element is among its competing phases.", "r²SCAN can give a metal moments that are too large, or that the real one lacks, and can choose the wrong order."], "values": {"sites": {"Hf": {"Vzz_1e21_V_per_m2": 17.0, "asymmetry": 0.0, "Vzz_axis": "along c", "isotope": "177Hf", "quadrupole_coupling_size_MHz": 1385, "highest_NQR_line_MHz": 297}, "Zr": {"Vzz_1e21_V_per_m2": 1.37, "asymmetry": 0.0, "isotope": "91Zr", "quadrupole_coupling_size_MHz": 5.83, "highest_NQR_line_MHz": 1.75}, "Fe1": {"Vzz_1e21_V_per_m2": -5.54, "asymmetry": 0.0}, "Fe2": {"Vzz_1e21_V_per_m2": -6.39, "asymmetry": 0.0}, "Fe3": {"Vzz_1e21_V_per_m2": -5.18, "asymmetry": 0.67}}}, "structure": {"cell": {"a": 4.954, "c": 23.991}, "sites": [["Hf", "3a", 0, 0, 0], ["Zr", "6c", 0, 0, 0.1416], ["Fe", "3b", 0, 0, 0.5], ["Fe", "6c", 0, 0, 0.333], ["Fe", "18h", 0.166, 0.834, 0.2504]], "relaxed_in": "r²SCAN", "starting_structure": "a calculated one from the Alexandria database"}, "ground_state": {"method": "r²SCAN", "program": "dft", "energy_above_hull_meV_per_atom": 39, "magnetic_order": "ferrimagnetic"}, "run_times": {"this_property": ["r²SCAN single point with electric field gradients, 2 runs (12 atoms, spin-polarised): 27 s (500 k-points) and 82 s (1,323 k-points) on 16 vCPUs."]}}